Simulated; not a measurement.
{"formula": "BaPdH2Cl8", "space_group": "P-1", "property": "effective masses", "method": {"name": "r²SCAN+rVV10 without spin–orbit coupling or phonons, as the bare bands' conductivity masses, averaged over each edge's carriers at 300 K", "program": "The DFT code and BoltzTraP2 26.3.1"}, "notes": ["A carrier's mass is the harmonic mean over directions.", "The distance to the next band is the least at one k-point, among the states within 0.1 eV of the edge.", "Values are capped at 50 mₑ. A heavier mass is only rough, and the interpolation's noise can make it far too light.", "Coordinates of k are in the reciprocal axes of the conventional cell.", "The remaining notes are on the crystal's structure and ground state.", "In our tests on compounds of Rh, Ir, Pd, Pt or Au with oxygen or a halogen, the gap in r²SCAN+rVV10 was typically 30 to 50% narrower than HSE06's, which may itself be too wide."], "caution": "Some of these results are doubtful; see the notes after them.", "values": {"electron_mass_mₑ": 5.3, "electron_masses_by_direction_mₑ": {"at 11° from b": 2.1, "at 29° from [1−11]": 14, "at 21° from [10−1]": 38}, "electron_density_of_states_mass_mₑ": 10, "effective_density_of_conduction_states_at_300_K_per_cm3": 8.3e+20, "conduction_bottom_at": "zone-boundary point k = (0, 0, 0.5)", "distance_to_the_next_conduction_band_eV": 0.14, "hole_mass_mₑ": 7.2, "hole_masses_by_direction_mₑ": {"at 10° from a": 3.1, "at 4° from c": 12, "at 3° from the normal to the ac plane": "over 50"}, "hole_density_of_states_mass_mₑ": 8.4, "effective_density_of_valence_states_at_300_K_per_cm3": 6.1e+20, "valence_top_at": "zone-boundary point k = (0.5, 0, 0)", "distance_to_the_next_valence_band_eV": 0.23}, "structure": {"cell": {"a": 5.968, "b": 7.169, "c": 6.339, "alpha": 85.65, "beta": 82.39, "gamma": 77.54}, "sites": [["Ba", "1a", 0, 0, 0], ["Pd", "1e", 0.5, 0.5, 0], ["H", "2i", 0.6259, 0.7974, 0.6057], ["Cl", "2i", 0.1379, 0.575, 0.1975], ["Cl", "2i", 0.2009, 1.111, 0.445], ["Cl", "2i", 0.3506, 0.6717, 0.7051], ["Cl", "2i", 0.4372, 0.2158, -0.1094]], "relaxed_in": "r²SCAN+rVV10", "starting_structure": "a calculated one from the Alexandria database"}, "ground_state": {"method": "r²SCAN+rVV10", "program": "dft", "energy_above_hull_meV_per_atom": 23, "magnetic_order": "none"}, "notes_on_the_results": {"notes": ["Holes, whose edge lies at the zone-boundary point k = (0.5, 0, 0): 3.10 mₑ at 10° from a, 12.1 at 4° from c and 78 at 3° from the normal to the ac plane, with a harmonic mean of 7.17. Their density-of-states mass, with all bands and valleys, is 8.41 mₑ. At the edge's own wavevector, the next band lies 0.45 eV lower. Among the states within 0.1 eV of the edge, that vertical distance falls to about 0.23 eV.", "The gap of these bands, 1.48 eV, is well under HSE06's with spin–orbit coupling, 2.52, so their edges may be other states than the real ones, or have other shapes.", "The remaining notes are on the crystal's structure and ground state.", "The crystal's relaxation moved far from the starting structure.", "The crystal's strongest bonds, judged by their lengths, formed layers before its relaxation, and now form a three-dimensional network."], "on_the_method": {"known_error": "We have no test on bands as narrow as its electrons' and holes', whose masses depend strongly on the functional, and whose real carriers often hop as small polarons."}}, "run_times": {"this_property": ["r²SCAN+rVV10 single point with band energies, 5 runs (12 atoms, 40 k-points): from 5 s (bands at 183 k-points) to 16 s (bands at 320 k-points) on 16 vCPUs, summing to 43 s.", "r²SCAN+rVV10 single point with band energies (12 atoms, 40 k-points, bands at 1 k-point): 20 s on 4 vCPUs (Intel Xeon).", "BoltzTraP2, band interpolation and Boltzmann transport (12 atoms, 5 bands, 540 irreducible k-points): 7 s on 4 vCPUs (AMD EPYC).", "Together these used 13 vCPU-minutes."]}}